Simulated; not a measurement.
{"film": "amorphous InGaZnO₄ (cooled at 3 K/ps)", "defect": "one H in an oxygen vacancy", "series": "Single H atoms in oxygen vacancies in amorphous InGaZnO₄ (cooled at 3 K/ps), from site to site", "method": "Plane-wave PAW DFT in our DFT code, at the one k-point (¼, ¼, ¼) and at the film's own fixed lattice. r²SCAN found the structures, with the middle of a smooth cutoff at 330 eV in the searches and then at 540 eV. HSE06, DD-PBE0 and HISS are single points at those structures, at 510 eV. DD-PBE0 has 1/ε∞ = 0.275 of exact exchange, by the film's calculated ε∞, and HISS is a double range-separated hybrid. An even number of electrons was relaxed without spin, and then tested for a lower magnetic state in r²SCAN, but in the hybrids only at saddles with a narrow gap. \"HSE06, relaxed\" is no single point, but has each structure converged again in HSE06. At each charge DFT relaxed starting structures about the site, and for a full shell that stayed there a learned potential proposed more. The lowest form at the site was taken, which needn't be the lowest in the cell. Where hops were searched, it then settled, step by step, into any lower minimum that it reaches with its electrons kept, either over less than 0.2 eV or, if that minimum is no hop away, by a way no higher than its lowest hop. Values are for the settled form unless they say otherwise. Only forms with the H on metal were searched, and a hydroxyl beside trapped electrons may lie lower. Further electrons count as the defect's if a metal within 4.2 Å of the H has a good share of them, so their trap may be a new bond beside it. Some starts at −1 moved metals or an O by 1 to 3 Å to make room for one, and how fast such a form arises is unknown. The learned potential followed up only the first round of those starts, and only where that gave a new or lower form. A formation energy has the Fermi level at the conduction edge, counts O from ½O₂ and H from ½H₂ at rest, and has Kumagai and Oba's correction for a charge's images. A level (q/q′) is the Fermi level at which those charges tie. Levels are counted from the same method's conduction edge in the perfect cell, with its atoms at rest, so a negative one is in the gap and a positive one in the band. That edge is at Γ, from a 2×2×2 mesh. Electrons that spread over more than a quarter of the atoms are the band's, and give no value. Atoms' shares and charges, lengths and harmonic wavenumbers are r²SCAN's. A free energy adds the ideal gas and three modes for each atom that comes or goes, and no other change in the film's vibrations or edges. To see whether the glass itself had relaxed, each full shell's form was undone, with any missing O put back in the best of up to 25 holes. A form one hop away wasn't, and may include such a gain. It's the end of one of the lowest few hops, and others may end lower. In, Ga and Zn count as bonded to O within 2.65, 2.35 and 2.5 Å, and to H within 2.45, 2.2 and 2.25. A bond to O is broken or made if it passes that by 0.15 Å on both sides. Coordinates are in Å from the O, the vacant site, the H or the middle of two H.", "film's_making": "The film is modelled by 8 cubic, periodic and stoichiometric cells of 168 atoms, with no surface and no hydrogen of their own. A learned potential cooled each from a melt, at 3 K/ps from 1,900 to 700 K, at no pressure. r²SCAN relaxed the cells to zero pressure, though a cube keeps a shear stress of about 1 GPa, and aged them: it put a vacancy (neutral, and +2) or a proton at each O, or a hydride beside each metal atom, relaxed, undid that and relaxed again, and kept any form that was over 0.04 eV lower with no O–O or metal–metal bond. A wider search can still find lower ones. A sputtered or ALD film isn't made so, and its structure may differ.", "known_errors": "At 34 sites r²SCAN's search was repeated with twice the effort and another seed. Of their 60 forms, 49 kept their energy within 0.05 eV. Seven came out lower, by up to 0.4 eV (about 30% of r²SCAN's gap), and four higher, by up to 0.75. Forms in five compositions were relaxed again in cells eight times as large, in r²SCAN at the lower cutoff and with no new search. Some bare vacancies then gave their electrons to the band, and fell by 0.4 to 1.5 eV (30% of r²SCAN's gap or more), so the small cell can hold forms that a film wouldn't. They were all three neutral ones whose filled level lay within 0.3 eV of the conduction edge, three of 13 from there to 0.7, and seven of nine at +1 within 0.6, but none of 13 deeper forms. With electrons kept at the defect, 39 levels moved by 0.05 eV (root mean square; 4% of that gap), and 81 formation energies by 0.06, but 20 others, in which more than five atoms move over 0.5 Å, by 0.18 (15%). At the same structures, 16 r²SCAN levels differed in VASP by 0.04 eV, and 40 formation energies by 0.07 (root mean squares; 3 and 5% of the gap). From each method's conduction edge, 29 levels lay on average 0.57 eV higher in r²SCAN than in the RPA with G₀W₀'s edge, and 0.40 higher in HSE06 (19 and 14% of G₀W₀'s gap). DD-PBE0's and HISS's differed from the RPA's by 2 and 5% of it (root mean squares), though their gaps are 17% wider. Those tests were made before starts that rearrange the film were added at −1. With about twice the starts, that form's energy then stayed within 0.05 eV at 11 of 16 sites, fell at two, by up to 0.7 eV (about half of r²SCAN's gap), and rose at three, by up to 0.5. In cells eight times as large, 20 forms with two electrons trapped beside one H were relaxed again too. Five of the nine whose filled level lay over r²SCAN's conduction edge or within 0.3 eV of it gave them to the band, but none of 11 deeper ones. With their electrons kept, their levels moved by 0.05 eV (root mean square; 3% of r²SCAN's gap). ", "lab_check": "We found no measured thermodynamic level or formation energy of this defect in an amorphous film, so those and their trends with composition are unchecked. In crystalline ZnO, r²SCAN makes H on an O site a shallow donor, as is observed. Five of hydrogen's harmonic wavenumbers in crystalline ZnO and In₂O₃ were 5.3% from measured ones in r²SCAN (root mean square, with the stretches' anharmonicity taken out), which just misses our bar of 5%. This defect's two were 8% low and 5% high. HSE06's gap of amorphous InGaZnO₄ is 21% under measured ones, and DD-PBE0's and HISS's are 8 to 9% over.", "cell": {"atoms": "In24 Ga24 Zn24 O96", "side_Å": 12.85, "film's_density_g/cm³": 5.88}, "site": "cell 3, site 85 (Ga2Zn2), an O that was chosen at random, apart from its cell's others", "that_O_in_the_perfect_film": {"its_metals_(and_how_many_O_each_has)": "Ga at 1.89 Å (4 O), Zn at 1.98 Å (4 O), Zn at 2.03 Å (4 O), Ga at 2.13 Å (5 O)", "Bader_charge_e": -1.32, "electron's_potential_energy_over_the_mean_at_O_eV": -0.12, "atoms_within_3.5_Å_xyz": "O 0.00 0.00 0.00; Ga 0.08 -1.86 0.34; Zn 1.38 1.08 -0.93; Zn -1.18 0.31 -1.63; Ga -1.05 0.21 1.85; O -1.21 -1.68 1.66; O -2.82 0.21 -0.63; O 1.81 -2.03 1.07; O 0.34 1.26 -2.62; O -1.86 1.83 1.36; O 0.41 0.39 3.04; O -0.11 -2.89 -1.12; O 3.12 0.08 -0.84"}, "cell's_gap_eV": {"r²SCAN": 1.47, "HSE06": 2.58, "DD-PBE0": 3.52, "HISS": 3.5, "HSE06, relaxed": 2.67}, "calculated_static_permittivity_in_the_correction": 12.8, "charges": [{"charge": "+1", "starting_structures": "28", "hydrogen_is": "H on metal", "hydrogen": [{"nearest_O_Å": 2.646, "its_metals": "Zn at 1.66 Å (3 O), Zn at 1.69 Å (3 O)", "Bader_charge_e": -0.42}], "from_the_chosen_site_Å": 0.52, "film's_change": {"furthest_move": "Zn by 1.03 Å", "move_over_0.5_Å": "3 Zn, 5 O and 1 Ga", "bonds_broken": "3 Zn–O", "bonds_made": "1 In–O, 2 Ga–O and 3 Zn–O"}, "atoms_within_3.5_Å_xyz": "H 0.00 0.00 0.00; Zn -1.09 -0.78 -0.98; Zn 1.11 0.85 -0.95; O -2.61 -0.27 0.31; Ga -1.63 -0.15 2.17; O 2.81 -0.20 -0.55; O 0.55 0.97 -2.75; O -0.42 -2.84 -0.81; O 1.41 -2.21 1.46; Ga -0.32 -2.83 1.02; O 1.85 2.52 -0.26; O -0.04 0.08 3.24; O -1.51 -2.03 2.11; O -2.24 1.67 1.90; O -1.52 -1.14 -2.80; Ga 2.88 -1.80 0.36", "H's_wavenumbers_cm⁻¹": [1494, 1149, 566], "formation_energy_eV": {"r²SCAN": 2.96, "HSE06": 2.99, "DD-PBE0": 3.4, "HISS": 3.49, "HSE06, relaxed": 3.03}, "of_which_the_images'_correction_in_r²SCAN_eV": 0.07, "to_add_for_a_free_energy_eV": {"note": "Those two gases can't be in equilibrium together. In H₂, water sets a far lower potential for O, which wasn't calculated."}}, {"charge": "0", "starting_structures": "7, of which 6 gave electrons to the conduction band and 1 trapped their charge elsewhere in the film", "no_form": "r²SCAN found none here, and the hybrids weren't tried."}, {"charge": "−1", "starting_structures": "64, of which 38 gave electrons to the conduction band, 4 went to another place or bonding and 3 trapped their charge elsewhere in the film", "hydrogen_is": "H on metal", "hydrogen": [{"nearest_O_Å": 2.585, "its_metals": "Zn at 1.65 Å (3 O), Zn at 1.89 Å (4 O)", "Bader_charge_e": -0.46}], "trapped_electrons": {"of_the_highest_filled_level": "Ga with 3 O has 21% (and gains 0.73 e), Zn with 3 O has 15% (and gains 0.42 e)", "closest_of_those_metals": "Ga–Zn at 2.44 Å, against 3.18 in the perfect film"}, "from_the_chosen_site_Å": 1.87, "film's_change": {"furthest_move": "O by 0.55 Å", "move_over_0.5_Å": "1 O", "bonds_made": "1 Zn–O"}, "atoms_within_3.5_Å_xyz": "H 0.00 0.00 0.00; Zn 0.90 -0.43 -1.31; Zn -1.01 1.32 0.90; O -2.38 -0.10 1.00; O 2.03 1.22 -1.31; Ga -1.54 -1.62 1.66; O 0.25 1.38 2.41; Zn -1.29 -1.76 -1.95; O -0.50 2.91 -0.11; O 0.03 -1.42 2.63; Ga 1.38 -0.04 2.66; O -0.01 -0.48 -3.09; O 2.77 -0.61 1.54; O 2.68 -1.60 -1.33; O -2.75 1.23 -1.63; Ga -0.35 -3.39 -0.40", "H's_wavenumbers_cm⁻¹": [1508, 716, 546], "trapped_electrons'_Kohn–Sham_level_eV": {"r²SCAN": -0.07, "HSE06": -0.68, "DD-PBE0": -1.53, "HISS": -1.21, "HSE06, relaxed": -0.73}, "formation_energy_eV": {"r²SCAN": 5.54, "HSE06": 5.3, "DD-PBE0": 4.95, "HISS": 5.36, "HSE06, relaxed": 5.23}, "of_which_the_images'_correction_in_r²SCAN_eV": 0.1, "to_add_for_a_free_energy_eV": {"for its H, against 0.05 bar of H₂": {"100 °C": 0.28}, "note": "Those two gases can't be in equilibrium together. In H₂, water sets a far lower potential for O, which wasn't calculated."}}], "level_(+1/−1)_from_the_conduction_edge_eV": {"r²SCAN": 1.29, "HSE06": 1.15, "DD-PBE0": 0.78, "HISS": 0.94, "HSE06, relaxed": 1.1}, "stable_charge_at_the_conduction_edge,_before_any_hop": {"r²SCAN": "+1", "HSE06": "+1", "DD-PBE0": "+1", "HISS": "+1", "HSE06, relaxed": "+1"}, "those_methods_agree_on_it": true, "formation_energy_of_this_site's_vacancy_with_no_H,_before_any_settling_elsewhere,_by_charge_eV": {"+2": {"r²SCAN": 2.7, "HSE06": 2.95, "DD-PBE0": 3.79, "HISS": 3.93, "HSE06, relaxed": 3.01}, "0": {"r²SCAN": 3.97, "HSE06": 3.8, "DD-PBE0": 3.84, "HISS": 4.16, "HSE06, relaxed": 3.79}}, "energy_of_filling_it_from_H₂,_for_each_H,_with_electrons_at_the_conduction_edge_eV": {"from charge 0 to +1": {"r²SCAN": -1.01, "HSE06": -0.8, "DD-PBE0": -0.44, "HISS": -0.67, "HSE06, relaxed": -0.77}, "from charge +2 to +1": {"r²SCAN": 0.26, "HSE06": 0.04, "DD-PBE0": -0.39, "HISS": -0.45, "HSE06, relaxed": 0.01}}, "notes": ["At charge −1, in r²SCAN, the highest filled level lies over the conduction edge or within 0.3 eV of it, so in a larger cell the band may take its electrons.", "At charge −1, a start whose charge was trapped further off, and so doesn't count as this defect's, lay 0.4 eV lower in the search."], "note_on_the_runs": "A run of rough relaxations has up to four, with the time of all and the steps of the longest.", "run_times": ["rough r²SCAN relaxations of a search, in our DFT code, 21 runs (168 atoms): 49 to 716 s each on 8 vCPUs (AMD EPYC).", "relaxations with a learned potential, and not DFT, 2 runs (168 atoms): 5 to 7 s each on one shared H100.", "rough r²SCAN relaxations of a search, in our DFT code, 29 runs (168 atoms): 140 to 1,862 s each on 4 vCPUs (AMD EPYC, Intel Xeon).", "r²SCAN relaxation and single point, in our DFT code, 3 runs (168 atoms): 168 to 349 s each on 8 vCPUs (AMD EPYC, Intel Xeon).", "single points in HSE06, DD-PBE0, HISS, with the search for lower states, in our DFT code, 2 runs (168 atoms): 37 to 38 s each on one H200.", "HSE06 relaxation and single point, in our DFT code, 2 runs (168 atoms): 21 to 23 s each on one H200.", "r²SCAN force constants by finite differences, in our DFT code, 3 runs (168 atoms): 186 to 249 s each on 8 vCPUs (AMD EPYC).", "single points in HSE06, DD-PBE0, HISS, with the search for lower states, in our DFT code (168 atoms): 53 s on one H100.", "HSE06 relaxation and single point, in our DFT code (168 atoms): 33 s on one H100.", "the molecule O₂ in each method, in our DFT code (2 atoms): 256 s on 8 vCPUs (AMD EPYC).", "the molecule H₂ in each method, in our DFT code (2 atoms): 149 s on 8 vCPUs (AMD EPYC).", "single points in r²SCAN, HSE06, DD-PBE0, HISS, with the search for lower states, in our DFT code (168 atoms): 117 s on one H200.", "single points in HSE06, with the search for lower states, in our DFT code (168 atoms): 40 s on one H200."]}